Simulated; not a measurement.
{"formula": "MoFeRhPt", "space_group": "I-4m2", "property": "magnetic moments under pressure", "method": {"name": "r²SCAN, from cells of slightly less and more volume with the shape and atoms relaxed, at 0 K", "program": "dft", "known_error": "In our tests of r²SCAN on three strongly magnetic metals, the net moment's fall with pressure was within 12% of the measured one in two of them, but three times too small in YFe₂, and in 29 crystals whose d ln m/d ln V was 1 or more, another meta-GGA found no magnetic order in half, and typically differed by a factor of two in the rest."}, "notes": ["The values leave out spin–orbit coupling.", "The remaining notes are on the crystal's structure and ground state.", "r²SCAN puts the magnetic metals Cr, Fe and Co too low in energy beside many of their compounds, so one that has been made can seem unstable, most of all where that element is among its competing phases.", "r²SCAN can give a metal moments that are too large, or that the real one lacks, and can choose the wrong order."], "values": {"log_moment_slope_with_log_volume": 1.16, "hydrostatic_bulk_modulus_GPa": 250}, "structure": {"cell": {"a": 3.838, "c": 7.672}, "sites": [["Mo", "2a", 0, 0, 0], ["Fe", "2b", 0, 0, 0.5], ["Rh", "2c", 0, 0.5, 0.25], ["Pt", "2d", 0, 0.5, 0.75]], "relaxed_in": "r²SCAN", "starting_structure": "a calculated one from the Alexandria database"}, "ground_state": {"method": "r²SCAN", "program": "dft", "energy_above_hull_meV_per_atom": 43, "magnetic_order": "ferrimagnetic"}, "notes_on_the_results": {"notes": ["With 2% less and more volume (steps of 0.02 in ln V), and the shape and atoms relaxed, in the same magnetic order, the pressure changes by +5.25 and −4.76 GPa, which is a bulk modulus of 250 GPa. Each 1% of volume changes a by 0.36% and c by 0.29%.", "The integral of the spin density's size, which is 1.04 μB per atom, changes by −2.33% when squeezed and by +2.33% when stretched, so d ln m/d ln V is 1.16. The net moment changes by −0.005 and +0.004 μB per formula unit."]}, "run_times": {"this_property": ["r²SCAN relaxation in a fixed cell, 5 runs (4 atoms, 3,456 k-points, spin-polarised, 1 step): 11 to 24 s each on 16 vCPUs, summing to 81 s."]}}